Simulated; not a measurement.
{"formula": "C8H8BiCl3N4", "space_group": "P-1", "property": "orbital make-up of the electronic states", "method": {"name": "r²SCAN+rVV10, with Löwdin's projections of the states", "program": "our DFT code", "known_error": "In our tests on 61 crystals, our DFT code and VASP agreed within 0.05 eV on a centre and 1 point on a share nine times in ten, but another choice of orbitals often changes a share by 10 to 60% of itself, and typically moves a centre by 0.1 eV, or by 0.3 for an early metal's d and 0.7 for a metal's p."}, "notes": ["Our DFT code projects the states on free atoms' orbitals, made orthogonal by Löwdin's method, and our own script averages over energy, so counts and shares are approximate.", "A shell's centre is the mean energy of the middle 80% of its filled states, over all its element's atoms, and its marks are the means around their 10% and 90% points. Its count includes its share of the bonds, so a formally empty shell has one too.", "Energies are from the valence-band top, and states are counted down to −12 eV, or −17 for Bi 6s. A shell may have gaps between its marks, so its centre is a mean and needn't be a level. Weight in a distant band can pull a mark far out, and the centre too.", "The shares of the highest filled and the lowest empty state are means over any states that are degenerate with them. Those within 0.3 eV can differ, since a flatter band nearby can outweigh that state.", "The rest of the states lies in shells that aren't named, such as most elements' outer s, or in no orbital, as between the atoms.", "These states are calculated without spin–orbit coupling, which would split Bi 6p."], "caution": "Some of these results are doubtful; see the notes after them.", "structure": {"cell": {"a": 7.705, "b": 9.667, "c": 9.765, "alpha": 107.05, "beta": 111.55, "gamma": 98.9}, "sites": [["Bi", "2i", 0.1938, 0.1811, 0.2328], ["C", "2i", 0.0732, 0.894, 0.541], ["C", "2i", 0.1375, 0.9649, 0.4563], ["C", "2i", 0.2895, 0.4898, 0.1456], ["C", "2i", 0.3234, 0.4332, 0.747], ["C", "2i", 0.3906, 0.6109, 0.1293], ["C", "2i", 0.4018, 0.093, 0.9529], ["C", "2i", 0.4223, 0.5558, 0.7305], ["C", "2i", 0.4955, 0.0202, 0.8695], ["N", "2i", 0.0641, 0.0706, 0.4152], ["N", "2i", 0.3839, 0.4058, 0.2143], ["N", "2i", 0.4073, 0.0728, 0.0836], ["N", "2i", 0.416, 0.3503, 0.8178], ["H", "2i", 0.1315, 0.8069, 0.5727], ["H", "2i", 0.1327, 0.4595, 0.1044], ["H", "2i", 0.166, 0.4039, 0.7024], ["H", "2i", 0.2498, 0.9359, 0.4221], ["H", "2i", 0.3116, 0.6776, 0.0721], ["H", "2i", 0.3236, 0.1685, 0.9136], ["H", "2i", 0.3454, 0.622, 0.6718], ["H", "2i", 0.4922, 0.0371, 0.7637], ["Cl", "2i", 0.0413, 0.8444, 0.0797], ["Cl", "2i", 0.0352, 0.3824, 0.3334], ["Cl", "2i", 0.4833, 0.767, 0.5205]], "relaxed_in": "r²SCAN+rVV10", "starting_structure": "a measured one from the Crystallography Open Database"}, "values": {"filled_shells": {"Bi 6s": {"electrons_per_atom": 2.0, "centre_eV": -8.71, "lower_mark_eV": -12.4, "upper_mark_eV": -1.3}, "Bi 6p": {"electrons_per_atom": 1.5, "centre_eV": -3.19, "lower_mark_eV": -4.7, "upper_mark_eV": -1.8}, "C 2p": {"electrons_per_atom": 2.8, "centre_eV": -5.52, "lower_mark_eV": -10.4, "upper_mark_eV": -1.3}, "N 2p": {"electrons_per_atom": 3.6, "centre_eV": -4.56, "lower_mark_eV": -10.3, "upper_mark_eV": -1.0}, "H 1s": {"electrons_per_atom": 0.7, "centre_eV": -6.16, "lower_mark_eV": -10.5, "upper_mark_eV": -3.3}, "Cl 3p": {"electrons_per_atom": 5.5, "centre_eV": -1.45, "lower_mark_eV": -3.1, "upper_mark_eV": -0.7}}, "shares_within_0.3_eV_of_the_valence_band_top_percent": {"Cl 3p": 50, "N 2p": 20, "Bi 6s": 11, "C 2p": 10, "H 1s": 3, "Bi 6p": 1, "the rest": 6}, "shares_within_0.3_eV_of_the_conduction_band_bottom_percent": {"N 2p": 52, "C 2p": 41, "Bi 6p": 1, "Cl 3p": 1, "the rest": 4}, "shares_of_the_highest_filled_state_percent": {"Cl 3p": 39, "N 2p": 27, "C 2p": 12, "Bi 6s": 10, "H 1s": 3, "Bi 6p": 1, "the rest": 7}, "shares_of_the_lowest_empty_state_percent": {"N 2p": 54, "C 2p": 42, "the rest": 4}}, "ground_state": {"method": "r²SCAN+rVV10", "program": "our DFT code", "energy_above_hull_meV_per_atom": 244, "magnetic_order": "none"}, "notes_on_the_results": {"notes": ["What a shell has below the lowest energy that is counted, as in the 2s bands of N, O and F, is left out, so its count can be short. That limit may run through a band here, so the marks and centres of C 2p, N 2p and H 1s may depend on it.", "The remaining notes are on the crystal's structure and ground state.", "Spin–orbit coupling narrows the gap in r²SCAN+rVV10 little, if at all. In our tests on such compounds of Pb, Bi or Po, that gap was typically 20 to 30% narrower than HSE06's, which may itself be too wide."]}, "run_times": {"this_property": ["Our DFT code, r²SCAN+rVV10 single point with density of states (48 atoms, 36 k-points, 392-point k-mesh for the density of states): 2.1 min on 16 vCPUs (AMD EPYC)."]}}